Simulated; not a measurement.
{"fragment": "WOCl4", "formula": "WOCl4", "covered_by": "O*, 15 in the cell, or 12.1 a nm²", "face": "tetragonal WSi₂(112)", "about": "Part of a network of reactions for the thermal atomic layer deposition of WSi2 on itself. The slab was cut from the crystal at rev-vdW-DF2's lattice (a = 3.226, c = 7.858 Å), and is 8.4 Å thick, with its lowest 57% of atoms held and Si outermost. In rev-vdW-DF2 it had the lowest surface energy of 19 endings of 9 low-index faces that aren't polar, each in its smallest cell, at chemical potentials midway between those of the film's equilibria with its two neighbouring solids. In rev-vdW-DF2's tests of this slab with Cl, CO and an adatom, a finer k-mesh than the energies' moved an energy of adsorption by up to 0.005 eV (0.3%), a wider cell (where the site was the same) by 0.04 eV (2.4%), and more held layers by 0.09 eV (5.5%), where the percentages are of those energies' mean size. Its outer atoms shift off their symmetric places, in patterns that lie within 0.02 eV a cell of one another. The film is taken to be this form of the crystal, though it may grow in another, or be amorphous.", "method": "Plane-wave PAW DFT in our DFT code. rev-vdW-DF2 made the structures and vibrations, from starts that learned potentials proposed, and r²SCAN+rVV10, optB88-vdW and RPBE are single points on those structures. optB88-vdW is close kin to rev-vdW-DF2, so their agreement shows little. RPBE has no dispersion, so it binds large fragments too weakly, to the slab and to each other. A star marks what is adsorbed. Energies are electronic, with no zero-point energy unless they say so. PET-MAD ran with D3 dispersion. The slab is W24Si60, with its lowest 48 atoms held, in a cell of 1.24 nm² by 27.5 Å, with a dipole correction. Its k-mesh is 2×2 shifted for structures and 3×3 for energies, which are extrapolated from a Gaussian smearing of 0.2 eV. Each energy had a search for lower electronic states. rev-vdW-DF2's also tested for a magnet, and the other methods have spin only where it found one. In a bond or a structure the slab's atoms are marked (s) and the layer's (l), and z is from the slab's highest atom under the layer alone. Atoms count as bonded within 1.22 times the sum of their covalent radii plus 0.1 Å, and hollows of different stacking aren't told apart. Wavenumbers are with the slab held still, so by the reduced mass the stretch of a bond to one of its atoms is too low, by up to about half where that atom is much the lighter. The layer is held still too, so the stretch of a heavy atom's bond to one of its light atoms can be several times too low. The layer's copies are spectators, and whatever the equation names is added to them. Every structure has that same count, which stay whole on the slab but are arranged anew, and its energy is taken against the layer alone, as its own search arranged it, which needn't be the lowest way. What is added can squeeze the spectators into the rest of a small cell, which can cost more than on a wide face at this coverage. Only a metal atom that is added, bare or in a complex, may bond to spectators, and not if one of its ligands is their like. Any other bond to one counts as another species, and so as another step. Whether such a layer would form, or last at a process's temperature, isn't tested here.", "the_layer_alone_in_rev-vdW-DF2": {"copies_by_their_bonds": {"O to 2 Si": 9, "O to 2 Si and 1 W": 6}, "copies_under_a_slab_atom": 3, "it_rebuilds_the_face": "It moves atoms of the slab by up to about 1.4 Å."}, "known_errors": ["Against 9 binding energies of H, O and small molecules on Ru, Rh and Ir, derived from measurements, the mean absolute error was 0.33 eV (29% of the mean size) in rev-vdW-DF2, 0.49 (43%) in r²SCAN+rVV10, 0.33 (29%) in optB88-vdW and 0.29 (25%) in RPBE. In rev-vdW-DF2, all of them were too strong. RPBE's error is mostly that of NH₃ and two alkanes, which it binds too weakly or not at all. In rev-vdW-DF2, 7 differences between them of over 0.2 eV (0.61 on average) were 25% off, and 100% had the right sign. So rev-vdW-DF2 missed our pass mark (0.2 eV and 25%, with differences under 50% off and 85% right in sign). Trends between faces are barely tested. No measured case had a halogen, a precursor or a large ligand, or was on Mo or a compound.", "In all 26 whole reactions that were checked against tabulated enthalpies (of metal halides, carbonyls and RuO₄), all four methods put the way from the gaseous precursor to the film too far uphill, by a mean 1.6 to 1.9 eV a molecule (47% to 57% of the mean size). Their spread doesn't show this error, and how it's shared among the steps is unknown.", "That check is of clean faces. Among spectators only two values were checked, water's binding among O on Ru and CO's barrier to burning among O on Rh (with 0.44 of a layer, against the measured 0.5), and the mean absolute error was 0.18 eV (20% of the mean size) in rev-vdW-DF2, 0.33 (37%) in r²SCAN+rVV10, 0.18 (21%) in optB88-vdW and 0.27 (30%) in RPBE. These are too few for a pass.", "A lower arrangement may exist. A fragment that is no step's reactant has seldom had such a start.", "Of 161 random states and tops on covered faces, a search twice as long from another seed found one lower by over 0.1 eV for 29 (18%), by 1.12 eV at most, and only a higher one for 25. It found one for 1 of the 2 that had none.", "In 14 random cases with no spin in the narrower cells, VASP's r²SCAN+rVV10 gave the saddles' heights over their two ends within 0.008 eV of this program's on average (1.0% of their mean size), and 0.04 eV at worst."], "search": "The learned potential PET-MAD relaxed 112 starts, and then 192 changes to the lowest. The starts brought the free molecule down onto the layer or into a hole in it, or took its poses from the clean face, so a lower form may lie behind a barrier. One more had DFT's state on the clean face, held while the spectators settled. Some were set aside, as it bonded to a spectator (34 starts); one of the slab's atoms left its site (10 starts). Another learned potential relaxed the lowest again. DFT relaxed 7 of the proposed structures.", "reaction": "WOCl4(g) → WOCl4*", "its_energy_eV": {"covered": {"rev-vdW-DF2": -1.31, "r²SCAN+rVV10": -1.7, "optB88-vdW": -1.62, "RPBE": -0.09, "range": "1.61 eV, 136% of their mean size (0.39 eV without RPBE)", "signs": "agree"}, "clean": {"rev-vdW-DF2": -2.32, "r²SCAN+rVV10": -2.55, "optB88-vdW": -2.41, "RPBE": -0.83}}, "rise_from_the_clean_face_eV": {"rev-vdW-DF2": 1.01, "r²SCAN+rVV10": 0.85, "optB88-vdW": 0.8, "RPBE": 0.74, "range": "0.27 eV, 32% of their mean size (0.21 eV without RPBE)", "signs": "agree"}, "entrance": {"about": "A rough estimate of what it costs to get through the layer. PET-MAD pressed the molecule through the layer onto the slab and lifted it off in several ways, and DFT relaxed only the highest point of the lowest one or two, with the height of its centre held and springs that keep its bonds from stretching far, which can raise it. A point whose layer then moved by over 0.8 Å is passed over, so the easiest way in may be lower. It lay 2.2 Å from the slab. That is no saddle, it includes any rearranging of the layer, and the factor has no entropy. The layer moved by up to 0.3 Å in that relaxation, so a point further in may lie higher.", "above_the_free_molecule_eV": {"rev-vdW-DF2": 1.62, "r²SCAN+rVV10": 1.23, "optB88-vdW": 1.55, "RPBE": 2.5, "range": "1.27 eV, 74% of their mean size (0.39 eV without RPBE)", "signs": "agree"}, "°C": [200, 300, 400], "log10_Boltzmann_factor": {"rev-vdW-DF2": [-17.3, -14.2, -12.1], "r²SCAN+rVV10": [-13.1, -10.8, -9.2], "optB88-vdW": [-16.5, -13.6, -11.6], "RPBE": [-26.7, -22.0, -18.7], "range": [13.6, 11.2, 9.5], "range_without_RPBE": [4.2, 3.4, 2.9]}}, "in_rev-vdW-DF2": {"bonded": "Cl to 1 Si; O to 1 Si", "bonded_on_the_clean_face": "W to 1 Si and 1 W; Cl to 1 Si; O to 1 Si", "bonds_to_the_slab_Å": {"Cl5–Si(s)": [2.3], "O6–Si(s)": [1.76]}, "own_bonds_Å": {"W1–Cl2": 2.25, "W1–Cl3": 2.25, "W1–Cl4": 2.27, "W1–Cl5": 2.6, "W1–O6": 1.8}, "bader_charge_e": -0.82, "bader_charges_e": {"W1": 2.23, "Cl2": -0.41, "Cl3": -0.41, "Cl4": -0.43, "Cl5": -0.62, "O6": -1.18}, "work_function_eV": {"the_layer_alone": 5.66, "with_it": 5.47}, "moment_of_the_cell_μB": 1.04, "to_the_nearest_spectators_Å": ["O6–O(l) 2.56", "Cl5–O(l) 2.86", "Cl5–O(l) 2.89"], "structure_Å": "W1 0.00 0.00 3.13; Cl2 -1.89 -0.17 4.33; Cl3 1.70 -1.24 3.90; Cl4 0.68 1.86 4.24; Cl5 -0.88 -2.18 2.02; O6 0.10 0.74 1.50; Si(s) 0.09 -2.05 -0.06; Si(s) -0.86 0.99 0.03; O(l) -2.34 1.18 0.82; O(l) -0.90 -0.68 -0.41; O(l) 1.59 -1.64 0.61"}, "notes": ["WOCl4* is bound differently on the clean face (W to 1 Si and 1 W; Cl to 1 Si; O to 1 Si), so the two faces' values are of unlike states."], "doubts": ["Some of these results are doubtful; see the notes after them."], "notes_on_the_results": {"doubts": ["WOCl4*, with the layer, moves an atom of the slab by about 1.43 Å, so it doesn't simply lie on the face as that was cut.", "On PET-MAD 14 of 112 starts of WOCl4* broke up, so it may split where it reaches the slab, as most of those starts put it in a ready hole in the layer. Its state is only the lowest that stayed whole.", "In rev-vdW-DF2 1 of 5 starts of WOCl4* on the clean face didn't stay as they were. The lowest of those became WOCl2* + 2 Cl*, 1.57 eV below the given state, which may be short-lived."]}, "run_times": ["a search for a fragment's layers with the learned potential PET-MAD (113 atoms): 4,256 s on 16 vCPUs (AMD EPYC).", "anneals by molecular dynamics, and relaxations with a learned potential, and not DFT (99 atoms): 131 s on one shared H100.", "relaxations with a learned potential, and not DFT, 2 runs (99 to 105 atoms): 2 s each on one shared H100.", "rev-vdW-DF2 relaxation of a slab in our DFT code, 10 runs (99 to 105 atoms): 96 to 409 s each on 16 vCPUs (AMD EPYC, Intel Xeon).", "rev-vdW-DF2 single point on a slab in our DFT code, with a search for lower electronic states, 3 runs (99 atoms): 46 to 852 s each on 16 vCPUs (AMD EPYC, Intel Xeon).", "a search for a fragment's poses with the learned potential PET-MAD (90 atoms): 871 s on 16 vCPUs (AMD EPYC).", "a search for a fragment's poses among spectators with the learned potential PET-MAD (105 atoms): 1,786 s on 16 vCPUs (AMD EPYC).", "a search for spectators' places around a held fragment with the learned potential PET-MAD (105 atoms): 520 s on 16 vCPUs (Intel Xeon).", "r²SCAN+rVV10 single point on a slab in our DFT code, with a search for lower electronic states (99 atoms): 189 s on 16 vCPUs (Intel Xeon).", "optB88-vdW single point on a slab in our DFT code, with a search for lower electronic states (99 atoms): 38 s on 16 vCPUs (AMD EPYC).", "RPBE single point on a slab in our DFT code, with a search for lower electronic states (99 atoms): 38 s on 16 vCPUs (AMD EPYC).", "rev-vdW-DF2 single point on a slab in our DFT code, with a search for lower electronic states, 2 runs (105 atoms): 211 to 285 s each on 32 vCPUs (AMD EPYC).", "rev-vdW-DF2 force constants of an adsorbate by finite differences in our DFT code (105 atoms): 2,465 s on 16 vCPUs (Intel Xeon).", "r²SCAN+rVV10 single point on a slab in our DFT code, with a search for lower electronic states, 2 runs (105 atoms): 598 to 1,065 s each on 32 vCPUs (AMD EPYC, Intel Xeon).", "optB88-vdW single point on a slab in our DFT code, with a search for lower electronic states, 2 runs (105 atoms): 187 to 305 s each on 32 vCPUs (AMD EPYC).", "RPBE single point on a slab in our DFT code, with a search for lower electronic states, 2 runs (105 atoms): 133 to 163 s each on 32 vCPUs (AMD EPYC).", "rev-vdW-DF2 relaxation with a molecule's height held in our DFT code, with the learned potential PET-MAD choosing the steps (105 atoms): 231 s on 16 vCPUs (AMD EPYC)."]}